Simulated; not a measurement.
{"what": "The passage of one CH₄ molecule from the gas through monolayer h-BN with a triangular 16-atom hole (ten B and six N) whose 12 rim atoms are replaced by O.", "series": ["Gases through monolayer h-BN with a triangular 16-atom hole (ten B and six N) whose 12 rim atoms are replaced by O (the gas changes)", "CH₄ through openings in monolayer h-BN (the opening changes)"], "method": "Plane-wave PAW DFT in VASP 6.6.1, with Gaussian smearing of 0.01 eV, and a correction of the energy for the cell's dipole. Structures, and every value that names no other method, are from r²SCAN+rVV10 on Γ alone, at its own lattice constant. Structures, paths and vibrations are on quicker settings (450 eV, coarser grids and softer datasets), and the values under energies are single points at 500 eV. At each minimum and top the next lower total moment was tried too. So was the next higher, if the free guest and the empty sheet have that much, if moments were opposed, or if the gap for turning a spin was under 1.2 eV. Where a low-lying state had two or more unpaired electrons on separate atoms, one start with those opposed was tried as well. The values of HSE06+D3(BJ), rev-vdW-DF2, RPBE+D3(0) are single points at those structures, from r²SCAN+rVV10's lowest spin state and any of another total within 0.4 eV, and not their own minima or saddles. D3 is added by the library dftd3, with no three-body term. The periodic cell is neutral, with one guest, and the sheet free-standing, with no substrate or field. Spin is collinear, with no spin–orbit coupling. Energies are static, with no zero-point or thermal terms, except where they say so.", "search": "The learned potential PET-MAD-S 1.6 proposed the structures. It relaxed the gas from 36 random places and turns within the sheet, each at a fixed height and within 4.0 Å of the defect's middle, and from ten above it. From 1 of the lowest of those in which the gas and the sheet stayed whole, it pulled the gas out to both sides, which gave 1 whole way through. r²SCAN+rVV10 followed the lowest from end to end, by our own optimiser: each image was relaxed across the path, with a spring to its proposed place, and the saddles of any highest humps were then converged with no spring. A saddle's order was tested only in the gas's own vibrations. Minima were relaxed in r²SCAN+rVV10 with every atom free and the cell fixed. No way was tried on which the gas comes out in pieces or changes atoms with the sheet, and reactions weren't searched for, so a lower route or minimum may exist.", "lab_check": "This kind missed four of its five marks against measurements, in r²SCAN+rVV10, one of them only for want of two rates. The barriers out of bilayer silica's cage for Ar, Kr and Xe are 1% under, 11% over and 22% over those that we infer from release temperatures on Ru (Zhong et al., Adv. Funct. Mater. 29, 1806583), so their rise from Ar to Xe is 57% too steep. Ten wells on graphene are 19% deeper in all than values scaled from graphite's, and neon's twice as deep. Three wells' heights are within 4%. Of twelve measured limits on rates through perfect sheets, ten are met, and for two we have no rate. We found no measured barrier for a known vacancy, boundary or hole, so those are unchecked.", "known_errors": "The search can miss a lower path or minimum. Eight random cases were searched again, harder and from another seed: seven gave the same within 2 meV, and one a top 16% higher. In cells 1.8 times as large, three cases on graphene and h-BN had tops and wells within 7%. The other functionals are at the main one's lattice constant, so part of their spread is strain. In graphene and h-BN, RPBE gains about 0.8 eV for each Å by which the sheet's bonds lengthen in all, which can be most of a low barrier, and rev-vdW-DF2 a third of that. On the chalcogenides that turns the relaxations' noise into up to 0.01 eV, or all of helium's well. ", "definitions": "Energies count from the free, relaxed gas and the empty sheet, unless they say otherwise. The path runs from above the sheet to below it. A height is that of the gas's centre of mass over the sheet's middle plane, as that lies about the opening. A well is a minimum in which the gas is whole, and none of its atoms lies within 1.2 times their covalent radii's sum of one of the sheet's. A minimum that fails that test counts as bonded, but for a noble gas's. The energy that is simply called the well's is that of the lowest before the path's first hump, or where the faces are alike or, as here, a flat sheet buckles by under 0.3 Å, of any deeper one after its last, whose mirror image would come first. One within the opening is any between the first and last humps, and can lie outside the sheet. The contacts are the shortest, and the tightest for the atoms' covalent radii, and needn't be whole shells. An element's widening is the mean move, away from the gas and within the sheet's plane, of its atom that is nearest to the gas and any up to 0.3 Å further.", "empty_sheet": {"cell": "B54O12N46", "lattice_constant_A": 2.498, "faces_are_alike": false, "widest_straight_channel_radius_to_the_nuclei_A": 3.88, "buckling_A": 0.17, "cell_moment_muB": 0, "gap_between_the_cells_levels_at_Γ_eV": {"r²SCAN+rVV10": 5.56, "HSE06+D3(BJ)": 6.05}, "about": "This is the lowest form that was found from starts near the plain cut. One whose atoms have hopped to other sites could be lower.", "largest_move_as_the_opening_relaxed_A": 0.14}, "free_gas": {"bonds_A": ["C–H 1.090", "C–H 1.090", "C–H 1.090", "C–H 1.090"], "moment_muB": 0}, "outcome": "In r²SCAN+rVV10 the path's images show no hump of over 0.02 eV, so no saddle was climbed.", "energies": {"well_over_the_free_gas_eV": {"r²SCAN+rVV10": -0.118, "HSE06+D3(BJ)": -0.112, "rev-vdW-DF2": -0.11, "RPBE+D3(0)": -0.119}}, "agreement": {"well_over_the_free_gas": "The 4 functionals span 0.009 eV (8% of r²SCAN+rVV10's value), and agree on the sign."}, "well": {"height_A": 3.3, "from_the_axis_A": 5.3, "own_bonds_A": ["C–H 1.089", "C–H 1.090", "C–H 1.090", "C–H 1.090"], "closest_contacts_A": ["H to B 3.01", "C to B 3.47", "C to N 3.37", "H to B 3.17", "H to B 3.20", "H to B 3.24"], "bader_charge_e": 0.0, "largest_move_of_a_sheet_atom_A": 0.09, "cell_moment_muB": 0, "gap_between_the_cells_levels_at_Γ_eV": {"r²SCAN+rVV10": 5.55, "HSE06+D3(BJ)": 6.04}}, "path": {"about": "In r²SCAN+rVV10 on the quicker settings, with the smearing's entropy. Here energies count from the first image, in which the gas is already near the sheet, at about -0.06 eV from the free gas. The images include the saddles that were climbed. The others are only roughly relaxed, on springs, and can lie a few per cent over those. Of two humps that mirror each other only one was climbed.", "images_height_A": [3.67, 3.28, 3.22, 3.03, 2.64, 2.43, 2.18, 1.73, 1.31, 0.81, 0.41, -0.11, -0.63, -1.1, -1.47, -1.77, -2.13, -2.63, -3.15, -3.68], "images_eV": [0.0, -0.01, 0.0, -0.01, -0.02, -0.02, -0.03, -0.03, -0.03, -0.03, -0.03, -0.03, -0.03, -0.03, -0.02, -0.02, -0.03, -0.02, 0.0, 0.02]}, "structures": {"about": "Cartesian positions in Å, from r²SCAN+rVV10, of the guest and then of 30 of the sheet's atoms about its way.", "cell": [[19.986, 0.0, 0.0], [-9.993, 17.309, 0.0], [0.0, 0.0, 14.0]], "empty": ["B -2.45 4.35 -0.03", "O -1.22 3.69 -0.04", "B -3.74 6.50 0.00", "N -2.48 5.79 0.01", "O 3.81 -0.78 -0.06", "B 0.00 4.35 -0.02", "O 1.22 3.69 -0.04", "B -1.24 6.51 0.03", "N 0.00 5.79 0.02", "N -1.25 7.95 0.06", "B 3.76 -2.17 -0.04", "B 4.99 -0.05 -0.04", "O 5.03 1.33 -0.06", "B 2.45 4.35 -0.03", "O 3.66 3.69 -0.05", "B 1.24 6.51 0.03", "N 2.48 5.79 0.00", "B 0.00 8.67 0.08", "N 1.25 7.95 0.06", "B 4.91 4.31 -0.05", "B 3.74 6.50 0.00", "N 4.98 5.76 -0.03", "B -4.99 -0.05 -0.02", "O -3.81 -0.78 -0.04", "O -5.03 1.33 -0.04", "B -3.76 -2.17 -0.02", "O -2.58 -2.90 -0.04", "B -4.91 4.31 -0.04", "O -3.66 3.69 -0.05", "N -4.98 5.76 -0.02"], "well": ["C -0.03 5.30 3.26", "H -0.02 5.16 4.34", "H -0.29 6.33 3.02", "H -0.77 4.62 2.82", "H 0.95 5.07 2.85", "B -2.45 4.35 -0.07", "O -1.22 3.69 -0.09", "B -3.74 6.50 -0.02", "N -2.48 5.79 -0.04", "O 3.81 -0.78 -0.04", "B 0.00 4.35 -0.08", "O 1.22 3.69 -0.09", "B -1.24 6.51 -0.03", "N 0.00 5.79 -0.07", "N -1.25 7.95 0.03", "B 3.76 -2.17 -0.01", "B 4.99 -0.05 -0.02", "O 5.03 1.33 -0.05", "B 2.45 4.35 -0.07", "O 3.66 3.69 -0.08", "B 1.24 6.51 -0.03", "N 2.48 5.79 -0.04", "B 0.00 8.67 0.05", "N 1.25 7.95 0.02", "B 4.91 4.31 -0.06", "B 3.74 6.50 -0.03", "N 4.98 5.76 -0.05", "B -4.99 -0.05 -0.03", "O -3.81 -0.78 -0.04", "O -5.03 1.33 -0.05", "B -3.76 -2.17 -0.02", "O -2.58 -2.90 -0.05", "B -4.91 4.31 -0.06", "O -3.66 3.69 -0.07", "N -4.98 5.76 -0.04"]}, "run_times": ["r²SCAN+rVV10 relaxations of the perfect sheet's unit in VASP, at eight lattice constants (2 atoms): 412 s on 8 vCPUs (AMD EPYC).", "starting structures, relaxed by the learned potential PET-MAD-S 1.6, 2 runs (112 atoms): 98 to 314 s each on 4 vCPUs (AMD EPYC).", "r²SCAN+rVV10 relaxation in VASP, with any trials of other spin states, 6 runs (112 to 117 atoms): 832 to 11,978 s each on 16 vCPUs (AMD EPYC, Intel Xeon).", "r²SCAN+rVV10 relaxation in VASP, with any trials of other spin states (5 atoms): 128 s on 8 vCPUs (AMD EPYC).", "a search for resting places and paths, by the learned potential PET-MAD-S 1.6 (117 atoms): 735 s on 8 vCPUs (AMD EPYC).", "r²SCAN+rVV10 relaxation of one image across its path, in VASP, 20 runs (117 atoms): 315 to 727 s each on 16 vCPUs (AMD EPYC, Intel Xeon).", "single points in VASP, with any trials of other spin states, by r²SCAN+rVV10, rev-vdW-DF2, RPBE+D3(0), 2 runs (112 to 117 atoms): 1,114 to 1,756 s each on 16 vCPUs (AMD EPYC).", "single points in VASP, with any trials of other spin states, by r²SCAN+rVV10, HSE06+D3(BJ), 2 runs (112 to 117 atoms): 1,352 to 1,973 s each on 32 vCPUs (AMD EPYC, Intel Xeon).", "the guest's vibrations by finite differences, in r²SCAN+rVV10, in VASP (5 atoms): 1,529 s on 8 vCPUs (AMD EPYC).", "single points in VASP, with any trials of other spin states, by r²SCAN+rVV10, rev-vdW-DF2, RPBE+D3(0) (5 atoms): 320 s on 8 vCPUs (AMD EPYC).", "single points in VASP, with any trials of other spin states, by r²SCAN+rVV10, HSE06+D3(BJ) (5 atoms): 191 s on 8 vCPUs (AMD EPYC).", "single points in VASP, with any trials of other spin states, by r²SCAN+rVV10 (5 atoms): 59 s on 8 vCPUs (Intel Xeon)."]}